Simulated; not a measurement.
{"formula": "ZrAu5Zn4", "space_group": "P4/mmm", "property": "relaxed structure and formation energy", "method": {"name": "r²SCAN", "program": "our DFT code", "known_error": "On alloys and other crystals with few anions or none in our tests, it missed measured formation enthalpies by 0.05 eV per atom and volumes by 1.5% on average. Its competing phases and elements may have used any of our builds. Put on one zero, their energies agreed within 0.13 meV per atom in nine of ten, but about one magnetic run in fifty ended in another state."}, "notes": ["A learned potential took the relaxation's first steps, and DFT finished it. No distortion of lower symmetry was looked for, except any that an order of spins or orbitals brings, so the crystal may be unstable against one.", "The values with spin–orbit coupling rest on a further run, with no atom moved and the spins started along c. All the others leave it out. In our tests on six compounds, our DFT code and VASP differed by 0.01 eV per atom on average in the coupling's effect on the formation energy.", "The hull is built from a list of measured and predicted phases of these elements, in the same method. Most of those were relaxed by a learned potential and then loosely by DFT, which in a few left the potential's cell as it was.", "In our tests the cohesive energies of 22 transition metals missed by 0.4 eV per atom on average, and a compound carries its elements' errors in proportion.", "The states at the Fermi level are averaged over about 0.1 eV.", "A label such as Au1 counts that element's sites, in the structure's order.", "The formation energy is relative to ω-Zr (lower in r²SCAN than its usual form), fcc Au and hcp Zn.", "Our list of phases has no other structure of this formula, so none was compared.", "r²SCAN can give a metal moments that are too large, or that the real one lacks, and can choose the wrong order."], "caution": "Some of these results are doubtful; see the notes after them.", "values": {"formation_energy_eV_per_atom": -0.316, "energy_above_hull_meV_per_atom": 27, "cohesive_energy_eV_per_atom": 3.18, "band_gap_eV": 0.0, "states_at_fermi_level_per_eV_per_atom": 0.3, "unenhanced_sommerfeld_coefficient_mJ_per_K2_per_mol_of_atoms": 0.71, "density_g_per_cm3": 13.51, "volume_Å3_per_atom": 16.44, "magnetic_order": "antiferromagnetic", "kind_of_order_is_decided_in_this_method": true, "net_moment_μB_per_formula_unit": 0.0, "formation_energy_with_spin_orbit_eV_per_atom": -0.327, "band_gap_with_spin_orbit_eV": 0.0, "states_at_fermi_level_with_spin_orbit_per_eV_per_atom": 0.3, "dimensions_of_bonding": 3, "is_polar": false, "nearest_neighbours_Å": {"Au–Zn": 2.73, "Zr–Au": 2.96}, "neighbours": {"Zr": "8 Au at 2.96 Å and 4 Zr at 3.17 Å", "Au1": "8 Zn at 2.73 Å and 6 Au (2 at 3.13 and 4 at 3.17 Å)", "Au2": "4 Zn at 2.73 Å, 4 Zr at 2.96 Å and 5 Au (1 at 3.13 and 4 at 3.17 Å)", "Au3": "8 Zn (4 at 2.73 and 4 at 2.74 Å) and 6 Au (2 at 3.13 and 4 at 3.17 Å)", "Zn1": "8 Au at 2.73 Å and 5 Zn (1 at 3.14 and 4 at 3.17 Å)", "Zn2": "8 Au (4 at 2.73 and 4 at 2.74 Å) and 6 Zn (1 at 3.12, 1 at 3.14 and 4 at 3.17 Å)"}, "shortest_distances_of_other_pairs_Å": {"Zr–Zn": 3.5}, "lowest_mixture_of_other_formulas": [{"formula": "AuZn", "space_group": "P2_13", "share_of_atoms": 0.5, "formation_energy_eV_per_atom": -0.232, "structure_is_by_analogy": true}, {"formula": "ZrAu2", "space_group": "I4/mmm", "share_of_atoms": 0.3, "formation_energy_eV_per_atom": -0.637, "structure_is_from": "the Materials Project"}, {"formula": "AuZn3", "space_group": "Pm-3n", "share_of_atoms": 0.2, "formation_energy_eV_per_atom": -0.18, "structure_is_from": "the Materials Project"}], "energy_above_that_mixture_meV_per_atom": 27}, "structure": {"cell": {"a": 3.168, "c": 16.388}, "sites": [["Zr", "1a", 0, 0, 0], ["Au", "1d", 0.5, 0.5, 0.5], ["Au", "2h", 0.5, 0.5, 0.1181], ["Au", "2h", 0.5, 0.5, 0.309], ["Zn", "2g", 0, 0, 0.2134], ["Zn", "2g", 0, 0, 0.4048]], "relaxed_in": "r²SCAN", "before_relaxation": {"source": "a calculated one from the Alexandria database", "space_group": "P4/mmm", "cell": {"a": 3.192, "c": 16.691}, "sites": [["Zr", "1a", 0, 0, 0], ["Au", "1d", 0.5, 0.5, 0.5], ["Au", "2h", 0.5, 0.5, 0.1158], ["Au", "2h", 0.5, 0.5, 0.3082], ["Zn", "2g", 0, 0, 0.2113], ["Zn", "2g", 0, 0, 0.4043]]}}, "notes_on_the_results": {"notes": ["The AuZn in the mixture lies 10 meV per atom below a measured form, which is in space group Pm-3m (COD 1510322).", "In its magnetic order, a distortion strains the crystal by up to 1.9% and shifts atoms by up to 0.02 Å, which is averaged out in the structure that is given."]}, "run_times": {"relaxation_and_ground_state": ["The learned potential PET-MAD, first guess at the structure, which DFT may not use (10 atoms): 10 s on 4 vCPUs (Intel Xeon).", "Our DFT code, r²SCAN single point, 4 runs (10 atoms): from 9 s (50 k-points, spin-polarised) to 51 s (512 k-points, spin-polarised) on 4 vCPUs (AMD EPYC), summing to 85 s.", "Our DFT code, r²SCAN single point, 8 runs (spin-polarised): from 13 s (20 atoms, 128 k-points, light settings) to 87 s (40 atoms, 128 k-points) on 16 vCPUs (AMD EPYC), summing to 5.7 min.", "Our DFT code, r²SCAN relaxation, 3 runs (spin-polarised): from 13 s (10 atoms, 256 k-points, 5 steps) to 3.1 min (40 atoms, 128 k-points, 6 steps) on 16 vCPUs (AMD EPYC), summing to 5.2 min.", "Our DFT code, r²SCAN single point, 2 runs (20 atoms, 128 k-points, spin-polarised, light settings): 26 to 27 s each on 16 vCPUs (AMD EPYC).", "Our DFT code, r²SCAN single point with band energies (40 atoms, 128 k-points, bands at 97 k-points, spin-polarised): 3.2 min on 16 vCPUs (AMD EPYC).", "Our DFT code, r²SCAN single point with density of states (40 atoms, 36 k-points, 288-point k-mesh for the density of states, spin-polarised): 1.7 min on 16 vCPUs (AMD EPYC).", "Our DFT code, r²SCAN+SOC single point with density of states (40 atoms, 36 k-points, 288-point k-mesh for the density of states): 6.8 min on 16 vCPUs (AMD EPYC).", "Together these used 6.4 vCPU-hours."]}}